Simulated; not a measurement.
{"formula": "BaZr4(PO4)6", "space_group": "R-3", "property": "core-level shift in X-ray photoemission", "of": {"line": "Ba 3d", "reference": "barium, in space group 229"}, "method": {"name": "r²SCAN without spin–orbit coupling, with a core electron taken out of one atom in a supercell of 35 atoms, and the valence electrons relaxed (ΔSCF). Our own script subtracts the reference crystal's result", "program": "VASP 6.6.1, with our DFT code and pydefect 0.10.1 for a charged supercell's images", "known_error": "In our tests on 16 lines of oxides with a gap, 11 shifts were 0.4 to 1.5 eV above the measured ones, by 1.1 on average, and the others, which were Ti's and those of the narrow-gap Bi₂O₂Se, were up to 0.8 below them."}, "notes": ["The hole leaves the supercell charged. The screening part includes a correction of +0.89 eV for its periodic images, with the electrons' permittivity of 2.9 to 3.0 that our DFT code gives in r²SCAN.", "Counted from the valence band's top, as the known error's measurements of such crystals are too, a shift tells as much of that top as of the atom's charge. Counted from the Fermi level, as most spectra are, the line would lie higher by up to that top's real distance from the conduction band. The top is r²SCAN's, whose error differs between kinds of state, so a small shift between two crystals with unlike tops may be the functional's.", "A positive shift is a higher binding energy than the reference's. The initial-state part is from the level's depth in the ground state, and the screening part is positive where the hole is screened less well than in the reference. Satellites, vibrations and surfaces are left out.", "The level's depth is from the crystal's own cell, and the screening part from two runs of the supercell with the same settings, with the hole and without. There the hole's atom is a species of its own, and the others may have softer PAW files.", "The reference was calculated at its measured structure.", "The remaining notes are on the crystal's structure and ground state.", "The gap in r²SCAN is typically 20 to 30% too narrow, by our tests."], "structure": {"cell": {"a": 8.673, "c": 24.121}, "sites": [["Ba", "3a", 0, 0, 0], ["Zr", "6c", 0, 0, 0.1509], ["Zr", "6c", 0, 0, 0.3522], ["P", "18f", 0.0049, 0.2885, 0.7483], ["O", "18f", -0.0201, 0.1818, 0.8013], ["O", "18f", -0.0047, 0.8129, 0.9073], ["O", "18f", 0.0733, 0.223, 0.7002], ["O", "18f", 0.0573, 0.2194, 0.3989]], "relaxed_in": "r²SCAN", "starting_structure": "a measured one from the Crystallography Open Database"}, "values": {"binding_energy_from_the_valence_band_top_eV": 778.64, "binding_energy_shift_eV": -1.86, "initial_state_part_eV": -4.38, "screening_part_eV": 2.51, "counted_from": "the valence band's top", "reference_counted_from": "the Fermi level"}, "ground_state": {"method": "r²SCAN", "program": "our DFT code", "energy_above_hull_meV_per_atom": 0, "magnetic_order": "none"}, "run_times": {"this_property": ["Our DFT code, r²SCAN DFPT permittivity and Born charges with their ground state (35 atoms, 25 k-points, further k-points of its own for the field's response): 24 s on 16 vCPUs (AMD EPYC).", "pydefect, image-charge correction: 3 s on 4 vCPUs (AMD EPYC).", "Its runs, timed or not, include those on its reference."]}}